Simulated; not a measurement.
{"material": "amorphous SiO₂/largely crystalline HfO₂ with an oxide layer of 75% Ti and 25% Sn", "family": "dipole layers between amorphous silica and largely crystalline hafnia", "design": {"dopant": "Sn", "codopant": "Ti", "share": 75}, "added_cations_1e14_per_cm2": {"Sn": 1.81, "Ti": 5.44}, "method": "Learned potentials made this structure. NEP89 quenched the two films, and PET-MAD relaxed them, and then, with every mass set to 25 u, melted the middle of the stack at 5000 K, held it at 3200 K for 4.5 ps, cooled it to 1400 K in 9 ps and then to 100 K, and relaxed it. r²SCAN at 500 eV (PAW, Γ point, dipole correction) then relaxed it for up to 12 steps, towards 0.12 eV/Å. Atoms tagged 0 stayed where the potentials put them, and those tagged 2 moved as one body. The undoped stacks' and crystalline oxides' values were calculated beforehand in the DFT code, with the same PAW files. A threshold shift is the vacuum step of a blank, which is the same stack with a layer of HfO₂, less this stack's.", "check_against_measurements": "This method missed its check: for six elements, differences between mean shifts were 0.32 V off, where 0.25 was allowed and predicting no change gives 0.44. That supports a large change's direction, and not its size. The other quantities are unchecked. No measured shift was compared for Sn. Measured with Ti alone, in other stacks: about +0.25 V for 1 nm of its oxide (Maeng et al., Applied Physics Letters 96, 082905, 2010).", "limits": "There is no silicon channel, gate metal or fixed charge, and the layer was put at the interface by hand. The potentials have no explicit long-range electrostatics. PET-MAD's energies favour large dipoles more than r²SCAN's do, so it probably exaggerates differences between layers. The slab's free faces can set its gap. The melt's height is fixed by an assumed volume for each oxide, which the added thickness mostly repeats.", "note": "This is one small glass. Its step scatters from glass to glass by 0.6 to 1.2 V, depending on the layer, so only the mean of many is a prediction. A state's shares are as the DFT code divides it among the atoms, and another division would give other shares.", "zero_of_the_shifts": "The blank only adds HfO₂ to HfO₂, which should shift nothing, yet its vacuum step lies 0.26 ± 0.05 V from that of the stack with no layer, for an unknown cause. So the zero of these shifts is unsure by about that much, and those from the blank were mostly more negative than the measured ones. This layer's mean shift is negative from the blank and positive from the stack with no layer, so the calculation doesn't show which way it moves a threshold.", "threshold_shift_of_all_cells_V": {"mean": -0.15, "standard_error": 0.065, "cells": 123, "mean_from_the_stack_with_no_layer": 0.126}, "r2SCAN": {"vacuum_step_hafnia_less_silica_eV": -1.302, "slab_gap_eV": 2.935, "highest_filled_state_shares": {"O": 0.95, "Si": 0.0, "Hf": 0.05, "Ti": 0.0, "Sn": 0.0}, "lowest_empty_state_shares": {"O": 0.27, "Si": 0.01, "Hf": 0.01, "Ti": 0.62, "Sn": 0.08}, "threshold_shift_V": -0.388, "largest_force_left_eV_per_angstrom": 0.103, "dopants": {"Sn": {"effective_coordination_number": 5.17, "oxygen_bond_angstrom": 2.046, "share_of_its_oxygens_on_Si": 0.18, "share_of_its_oxygens_on_Hf": 0.73}, "Ti": {"effective_coordination_number": 4.11, "oxygen_bond_angstrom": 1.845, "share_of_its_oxygens_on_Si": 0.29, "share_of_its_oxygens_on_Hf": 0.58}}, "Si_O_Si_bridges": 41, "oxygens_on_one_Si": 14, "O_O_bonds": 0}, "structure_from_the_learned_potentials": {"cell_angstrom": [10.5, 10.5, 29.0], "elements": "O O O O O O O O O Si O O Si Si O Si Si Si O O O O O O O Si O O O O O Si O O O O O O O O O O Si Si Si O Si O O O Si O O O Si Si O O Si Si Si O Si O Si Si O O Si O Si Si O Hf O O O O O O O Hf Hf O O O Hf Hf O Hf O O O Hf Hf O Hf O O O Hf O O O O O O Hf O O O O Hf O O Hf O Hf Hf O O O O Hf O Hf O O O O O Hf O Hf Hf O Hf Hf O Hf O Hf O O Ti O Ti O O Sn O O Sn O O O O O O Ti Ti O Ti O Ti O O O", "tags": "100100010010101110101101110110001101111000110010000000101110111110110000222121121221112121122211111112121211212221111122122112111222221221222122111111111111111111111111", "positions_angstrom": [[4.523, 3.857, 13.211], [7.977, 2.748, 6.821], [0.426, 9.484, 7.404], [6.887, 7.516, 15.241], [2.584, 2.646, 5.694], [4.185, 0.449, 6.155], [9.515, 9.741, 5.217], [1.585, 5.854, 9.772], [2.039, 4.202, 7.72], [7.746, 1.691, 8.017], [9.754, 7.039, 14.802], [6.371, 1.012, 7.56], [3.273, 1.759, 9.032], [0.568, 9.525, 5.777], [8.479, 4.927, 15.774], [5.071, 4.363, 9.197], [1.586, 6.167, 11.353], [9.56, 9.828, 8.191], [5.994, 1.561, 11.919], [1.297, 8.131, 5.28], [8.533, 6.302, 10.062], [4.044, 0.488, 9.666], [8.597, 4.931, 5.58], [9.493, 8.576, 11.966], [7.426, 2.053, 9.593], [1.284, 1.768, 11.335], [0.085, 3.268, 6.192], [6.242, 2.215, 14.506], [4.928, 4.352, 10.799], [8.351, 9.051, 7.436], [9.152, 0.88, 8.021], [5.559, 10.349, 6.813], [4.624, 6.48, 12.294], [0.028, 6.19, 11.766], [2.138, 6.81, 7.456], [2.27, 2.272, 10.172], [9.592, 9.32, 9.678], [4.776, 9.6, 16.382], [0.01, 4.521, 14.064], [9.245, 4.48, 8.164], [2.243, 1.184, 7.846], [7.773, 6.522, 7.531], [9.085, 6.899, 11.502], [3.903, 7.918, 11.995], [9.147, 3.828, 6.656], [1.614, 5.299, 5.397], [4.143, 4.952, 12.08], [8.038, 7.598, 5.194], [1.598, 0.23, 5.444], [6.657, 4.666, 8.791], [1.607, 3.85, 6.202], [4.051, 5.562, 8.714], [10.165, 6.702, 6.56], [6.602, 9.758, 5.673], [7.048, 1.013, 10.805], [1.216, 6.734, 6.12], [2.107, 1.747, 12.73], [4.468, 8.544, 10.592], [5.026, 9.702, 9.617], [2.69, 1.112, 6.277], [9.95, 5.51, 15.218], [2.506, 4.989, 12.007], [9.706, 9.978, 11.134], [6.489, 10.136, 10.168], [8.663, 0.278, 16.727], [8.066, 5.465, 8.711], [4.4, 2.927, 8.68], [0.617, 0.268, 11.171], [8.619, 6.443, 6.158], [5.19, 9.317, 8.045], [2.451, 5.576, 8.468], [8.099, 9.102, 5.824], [5.54, 3.883, 21.988], [4.07, 7.384, 23.376], [2.774, 2.137, 23.751], [4.958, 0.621, 19.032], [5.217, 9.133, 23.801], [6.924, 5.532, 20.171], [2.011, 9.835, 14.922], [8.07, 3.885, 21.798], [6.503, 7.55, 18.045], [6.656, 5.633, 22.279], [1.406, 2.136, 22.276], [9.858, 0.554, 17.794], [7.374, 3.337, 18.073], [3.622, 1.478, 14.685], [1.407, 9.135, 22.274], [8.293, 8.231, 14.085], [10.468, 2.133, 23.802], [3.015, 0.208, 19.648], [5.997, 5.157, 16.428], [2.775, 9.138, 23.748], [2.774, 5.639, 23.75], [4.07, 0.383, 23.378], [8.447, 3.827, 19.756], [1.822, 2.166, 20.11], [2.908, 4.114, 19.679], [7.318, 9.914, 13.488], [4.652, 3.271, 19.544], [8.29, 2.978, 13.161], [2.645, 7.441, 19.6], [2.82, 7.385, 21.791], [6.812, 9.198, 20.08], [5.215, 5.633, 23.801], [2.102, 3.64, 17.936], [8.024, 5.636, 23.755], [7.434, 0.065, 17.864], [6.928, 3.446, 16.125], [0.29, 3.886, 21.989], [1.708, 9.221, 20.147], [0.291, 7.386, 21.988], [10.468, 9.135, 23.801], [9.321, 7.385, 23.381], [10.043, 3.89, 18.344], [8.863, 9.668, 15.624], [2.699, 5.788, 16.701], [0.63, 5.459, 16.373], [3.254, 2.433, 16.474], [4.069, 3.882, 23.379], [8.07, 0.385, 21.797], [3.284, 7.301, 15.621], [8.026, 2.137, 23.756], [8.072, 7.384, 21.797], [10.494, 5.873, 18.396], [8.798, 6.697, 17.768], [6.657, 2.135, 22.281], [9.322, 8.86, 19.696], [9.599, 1.962, 19.873], [3.973, 8.849, 19.119], [2.82, 0.385, 21.792], [5.542, 0.385, 21.989], [9.323, 0.384, 23.38], [0.291, 0.385, 21.985], [1.405, 5.636, 22.275], [7.934, 7.281, 19.65], [5.217, 2.134, 23.806], [6.658, 9.134, 22.278], [0.575, 2.124, 18.385], [5.544, 7.384, 21.988], [9.32, 3.884, 23.383], [8.026, 9.137, 23.754], [8.552, 0.114, 19.731], [2.817, 3.885, 21.794], [10.467, 5.635, 23.804], [3.655, 8.971, 15.095], [1.292, 2.012, 15.884], [4.867, 2.125, 13.375], [5.278, 2.416, 16.947], [0.109, 2.89, 11.399], [8.039, 1.126, 13.922], [10.196, 1.28, 13.797], [3.6, 5.807, 18.591], [5.688, 9.372, 18.183], [2.314, 7.578, 11.719], [4.132, 8.875, 13.277], [1.478, 7.208, 18.027], [8.29, 1.68, 15.914], [2.384, 0.99, 17.955], [1.564, 5.639, 20.155], [1.566, 0.994, 14.426], [7.198, 6.472, 16.607], [7.047, 2.083, 20.196], [10.041, 3.08, 13.105], [3.357, 4.236, 15.752], [5.833, 2.258, 18.78], [7.99, 6.779, 12.644], [8.527, 0.586, 11.456], [9.386, 5.712, 20.042]]}, "structure_after_r2SCAN": {"cell_angstrom": [10.5, 10.5, 29.0], "elements": "O O O O O O O O O Si O O Si Si O Si Si Si O O O O O O O Si O O O O O Si O O O O O O O O O O Si Si Si O Si O O O Si O O O Si Si O O Si Si Si O Si O Si Si O O Si O Si Si O Hf O O O O O O O Hf Hf O O O Hf Hf O Hf O O O Hf Hf O Hf O O O Hf O O O O O O Hf O O O O Hf O O Hf O Hf Hf O O O O Hf O Hf O O O O O Hf O Hf Hf O Hf Hf O Hf O Hf O O Ti O Ti O O Sn O O Sn O O O O O O Ti Ti O Ti O Ti O O O", "tags": "100100010010101110101101110110001101111000110010000000101110111110110000222121121221112121122211111112121211212221111122122112111222221221222122111111111111111111111111", "positions_angstrom": [[4.627, 3.785, 13.236], [7.977, 2.748, 6.821], [0.426, 9.484, 7.404], [7.034, 7.316, 15.346], [2.584, 2.646, 5.694], [4.185, 0.449, 6.155], [9.515, 9.741, 5.217], [1.624, 5.835, 9.798], [2.039, 4.202, 7.72], [7.746, 1.691, 8.017], [9.849, 6.829, 14.945], [6.371, 1.012, 7.56], [3.289, 1.738, 9.031], [0.568, 9.525, 5.777], [8.679, 4.67, 15.907], [5.067, 4.344, 9.175], [1.661, 6.1, 11.387], [9.56, 9.828, 8.191], [6.097, 1.487, 11.974], [1.297, 8.131, 5.28], [8.566, 6.267, 10.079], [4.086, 0.482, 9.664], [8.597, 4.931, 5.58], [9.568, 8.484, 11.952], [7.454, 2.03, 9.611], [1.378, 1.639, 11.384], [0.085, 3.268, 6.192], [6.397, 2.098, 14.591], [4.945, 4.238, 10.776], [8.351, 9.051, 7.436], [9.152, 0.88, 8.021], [5.559, 10.349, 6.813], [4.729, 6.381, 12.235], [0.102, 6.112, 11.799], [2.138, 6.81, 7.456], [2.297, 2.206, 10.197], [9.603, 9.29, 9.665], [4.979, 9.343, 16.475], [0.207, 4.38, 14.157], [9.245, 4.48, 8.164], [2.243, 1.184, 7.846], [7.773, 6.522, 7.531], [9.159, 6.822, 11.523], [4.002, 7.829, 12.013], [9.147, 3.828, 6.656], [1.614, 5.299, 5.397], [4.22, 4.853, 12.081], [8.038, 7.598, 5.194], [1.598, 0.23, 5.444], [6.657, 4.666, 8.791], [1.607, 3.85, 6.202], [4.051, 5.562, 8.714], [10.165, 6.702, 6.56], [6.602, 9.758, 5.673], [7.117, 0.964, 10.817], [1.216, 6.734, 6.12], [2.242, 1.551, 12.75], [4.512, 8.537, 10.626], [5.055, 9.687, 9.626], [2.69, 1.112, 6.277], [10.121, 5.304, 15.348], [2.583, 4.908, 12.02], [9.755, 9.894, 11.136], [6.529, 10.11, 10.159], [8.825, 0.043, 16.837], [8.066, 5.465, 8.711], [4.385, 2.92, 8.639], [0.678, 0.162, 11.182], [8.619, 6.443, 6.158], [5.19, 9.317, 8.045], [2.451, 5.576, 8.468], [8.099, 9.102, 5.824], [5.754, 3.59, 22.125], [4.284, 7.09, 23.512], [2.989, 1.843, 23.887], [5.132, 0.349, 19.137], [5.431, 8.84, 23.938], [7.13, 5.257, 20.293], [2.244, 9.655, 15.029], [8.284, 3.591, 21.935], [6.721, 7.314, 18.15], [6.871, 5.34, 22.416], [1.62, 1.843, 22.412], [10.014, 0.332, 17.903], [7.559, 3.065, 18.207], [3.798, 1.35, 14.73], [1.621, 8.842, 22.41], [8.416, 8.045, 14.188], [10.682, 1.84, 23.939], [3.196, -0.056, 19.768], [6.21, 4.957, 16.586], [2.99, 8.844, 23.885], [2.988, 5.346, 23.886], [4.284, 0.09, 23.515], [8.635, 3.568, 19.89], [2.032, 1.88, 20.251], [3.108, 3.834, 19.807], [7.495, 9.767, 13.593], [4.855, 2.999, 19.686], [8.445, 2.824, 13.312], [2.866, 7.16, 19.744], [3.034, 7.092, 21.928], [6.999, 8.921, 20.201], [5.429, 5.339, 23.938], [2.277, 3.37, 18.074], [8.238, 5.343, 23.891], [7.604, -0.205, 17.973], [7.102, 3.239, 16.264], [0.504, 3.592, 22.126], [1.929, 8.935, 20.277], [0.505, 7.092, 22.125], [10.682, 8.842, 23.938], [9.535, 7.091, 23.518], [10.222, 3.619, 18.475], [9.039, 9.438, 15.73], [2.888, 5.571, 16.83], [0.809, 5.246, 16.493], [3.427, 2.204, 16.584], [4.283, 3.589, 23.516], [8.284, 0.091, 21.933], [3.455, 7.061, 15.702], [8.24, 1.843, 23.892], [8.286, 7.09, 21.933], [10.696, 5.595, 18.54], [9.0, 6.431, 17.913], [6.872, 1.842, 22.418], [9.507, 8.612, 19.838], [9.806, 1.693, 20.035], [4.176, 8.569, 19.224], [3.034, 0.092, 21.929], [5.756, 0.092, 22.125], [9.537, 0.09, 23.516], [0.505, 0.091, 22.121], [1.619, 5.343, 22.412], [8.128, 7.016, 19.78], [5.431, 1.84, 23.942], [6.872, 8.841, 22.415], [0.75, 1.863, 18.546], [5.758, 7.09, 22.124], [9.534, 3.591, 23.519], [8.24, 8.844, 23.89], [8.728, -0.143, 19.86], [3.032, 3.592, 21.931], [10.681, 5.342, 23.94], [3.849, 8.729, 15.18], [1.497, 1.789, 15.938], [5.03, 2.055, 13.445], [5.454, 2.177, 17.067], [0.213, 2.763, 11.523], [8.207, 0.973, 14.037], [10.359, 1.111, 13.9], [3.811, 5.533, 18.716], [5.87, 9.112, 18.286], [2.405, 7.498, 11.775], [4.277, 8.704, 13.345], [1.69, 6.932, 18.18], [8.427, 1.442, 16.032], [2.554, 0.732, 18.079], [1.773, 5.353, 20.291], [1.783, 0.799, 14.476], [7.423, 6.264, 16.71], [7.24, 1.784, 20.314], [10.201, 2.914, 13.242], [3.553, 4.011, 15.902], [6.023, 1.989, 18.897], [8.111, 6.656, 12.707], [8.582, 0.505, 11.471], [9.591, 5.444, 20.178]]}, "run_times": ["melt and quench of 2 cells with the learned potential PET-MAD, 64 runs (168 atoms): 2,200 to 5,316 s each on 4 vCPUs (AMD EPYC, Intel Xeon).", "r²SCAN relaxation, 128 runs (168 atoms): 105 to 1,274 s each on 16 vCPUs (AMD EPYC, Intel Xeon).", "HSE06 single point, 4 runs (168 atoms): 670 to 1,073 s each on 16 vCPUs (AMD EPYC, Intel Xeon)."]}